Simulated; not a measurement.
{"conductor": "Mo (bcc)", "boundary": "Σ11 (441)/(-2-25)[1-10] asymmetric tilt boundary", "disorientation_deg": 50.5, "series": ["The resistance of grain boundaries in Mo (bcc): the misorientation of the (113) twin, on other planes through [1-10]", "The resistance of the Σ11 (441)/(-2-25)[1-10] asymmetric tilt boundary in cubic conductors"], "method": "Landauer transmission at zero bias between two semi-infinite perfect crystals, from plane-wave PAW DFT in our DFT code, in r²SCAN, PBEsol and LAK (the meta-GGA of Lebeda, Aschebrock and Kümmel), all on one structure. The junction's potential comes from a slab of 180 atoms, with about 15 Å or more of each crystal, k-points that span 38 Å or more, a Gaussian smearing of 0.1 eV and no search for lower electronic states. Each crystal's potential comes from a bulk run of its own. The plane waves fade out smoothly around 450 eV in r²SCAN, 300 eV in PBEsol and 570 eV in LAK. The conductance per area, G, is averaged over the electrons' energies at 300 K, with the atoms at rest, and is summed over 322 inequivalent k-points in r²SCAN, which the program refined. With G₁ and G₂ the perfect crystals' ballistic conductances, the specific resistance is 1/G − (1/G₁ + 1/G₂)/2, a formula that takes the arriving electrons' directions to be randomised. 1 fΩ m² is 10⁻¹⁵ Ω m². In r²SCAN, PBEsol and LAK we left out the program's second self-consistent run, at 300 K and on refined k-points.", "structure_found_by": "The clean boundary is flat, ordered and at 0 K. 1,142 trials on interatomic potentials, ranked by the learned potential PET-MAD, proposed its forms. r²SCAN relaxed the best in a periodic bicrystal, whose boundaries are about 13 Å apart, and this is the lowest that ended soundly, or the simplest that ties with it. It was then set between two perfect crystals at r²SCAN's lattice, which were held at the offset of that bicrystal's grains, and r²SCAN relaxed the 19 Å between them again, in a slab with about 7 Å or more of each.", "tests": "On 15 ordered grain boundaries in 11 conductors, 25 Å of each crystal in the slab changed the resistance by at most 0.5%. Relaxing a region about 10 Å thicker around each of those boundaries changed its resistance by at most 2%. As a second code, SIESTA with TBtrans repeated 200 of our smaller ordered boundaries in PBEsol, on the same structures and by the same formula. Of those, 95 had a guest, and 183 were drawn at random. It gave no result on 2 more. Our DFT code's whole resistance differed from SIESTA's by a median 1.3%, and by at most 20%.", "lab_check": "This method missed its lab check. As a share of what measured polycrystals show for each boundary crossed, which is itself uncertain by up to twofold, the median resistance of clean coincidence boundaries was about 90% in Al, 20% in Cu and 20% in Ni. Against less certain measurements it was about 50% in Au and 80% in Mo. Aluminium's coherent twin resisted 9 times as much as in its one measurement, in each of two programs. Earlier studies by this method missed too, as real boundaries in bulk metals resisted more than the calculated ones.", "doubts": ["Some of these results are doubtful; see the notes after them."], "results": {"r²SCAN": {"specific_resistance_fOhm_m2": 1.03, "conductance_per_fOhm_m2": 0.5365, "perfect_crystal's_ballistic_conductance_per_fOhm_m2": {"lower grain": 1.18, "upper grain": 1.21}, "percent_of_channels_reflected": {"lower grain": 54.4, "upper grain": 55.8}, "percent_that_must_reflect_for_want_of_a_channel_at_the_same_wavevector_of_this_cell": {"lower grain": 9.0, "upper grain": 12.0}, "program's_estimate_of_the_k_sum's_error_in_the_conductance_percent": 0.9}, "PBEsol": {"specific_resistance_fOhm_m2": 0.966, "conductance_per_fOhm_m2": 0.5627, "perfect_crystal's_ballistic_conductance_per_fOhm_m2": {"lower grain": 1.21, "upper grain": 1.25}, "percent_of_channels_reflected": {"lower grain": 53.6, "upper grain": 55.1}, "percent_that_must_reflect_for_want_of_a_channel_at_the_same_wavevector_of_this_cell": {"lower grain": 9.0, "upper grain": 12.0}, "program's_estimate_of_the_k_sum's_error_in_the_conductance_percent": 0.9}, "LAK": {"specific_resistance_fOhm_m2": 1.11, "conductance_per_fOhm_m2": 0.5048, "perfect_crystal's_ballistic_conductance_per_fOhm_m2": {"lower grain": 1.13, "upper grain": 1.17}, "percent_of_channels_reflected": {"lower grain": 55.3, "upper grain": 56.7}, "percent_that_must_reflect_for_want_of_a_channel_at_the_same_wavevector_of_this_cell": {"lower grain": 9.0, "upper grain": 12.0}, "program's_estimate_of_the_k_sum's_error_in_the_conductance_percent": 0.9}}, "range_across_methods_as_percent_of_their_mean": 14.0, "resistivity_that_one_such_boundary_across_a_line_every_10_nm_would_add_uOhm_cm": {"r²SCAN": 10.3, "PBEsol": 9.66, "LAK": 11.1}, "copper_calculated_likewise": {"boundary": "Σ5 (210)[001] symmetric tilt boundary", "specific_resistance_fOhm_m2": {"r²SCAN": 0.142, "PBEsol": 0.14, "LAK": 0.146}, "this_boundary's_over_that": {"r²SCAN": 7.3, "PBEsol": 6.9, "LAK": 7.6}}, "the_boundary": {"about": "In r²SCAN, for the clean boundary in the periodic bicrystal. A bond joins atoms within 3.8 Å. An atom is disturbed if its neighbours lie, as a root mean square, over a tenth of the shortest bond from their places in either grain.", "lattice_constants_A": [3.151, 3.151, 3.151], "energy_J_m2": 2.193, "excess_volume_A3_per_A2": 0.26, "repeat's_area_A2": 57.0, "the_boundary's_plane_is": "no mirror or glide plane", "disturbed_atoms_per_nm2": 31.6, "net_bonds_missing_per_nm2": 14.0, "shortest_distances_A": {"bicrystal": {"Mo–Mo": 2.41}, "bulk": {"Mo–Mo": 2.73}}}, "its_electrons": {"method": "r²SCAN", "percent_reflected_at_0.15_eV_below_the_Fermi_level_at_it_and_0.15_eV_above": [53, 55, 57], "least_and_most_Bader_charge_e": {"between_the_crystals": {"Mo": [-0.18, 0.12]}, "in_the_lower_crystal": {"Mo": 0.01}}}, "structure": {"repeat_in_the_plane_A": [[4.4559, 0.0, 0.0], [-2.2279, 12.7985, 0.0]], "lower_crystal": {"fills_the_heights_below_A": 4.548, "vectors_A": [[-4.4559, 0.0, 0.0], [-2.2279, -12.7985, 0.0], [-2.2279, -1.5513, 0.2742]], "atoms_A": [["Mo", 3.342, 0.776, 7.427]]}, "atoms_between_A": [["Mo", 1.114, 3.494, 4.683], ["Mo", 3.342, 1.94, 4.951], ["Mo", 1.114, 0.392, 5.232], ["Mo", 1.114, 11.64, 5.515], ["Mo", -1.114, 10.097, 5.794], ["Mo", 1.114, 8.549, 6.069], ["Mo", -1.114, 7.005, 6.331], ["Mo", 1.114, 5.447, 6.602], ["Mo", 3.342, 3.893, 6.852], ["Mo", 1.114, 2.329, 7.137], ["Mo", 3.342, 0.77, 7.414], ["Mo", -1.114, 12.017, 7.73], ["Mo", 1.114, 10.472, 8.008], ["Mo", -1.114, 8.932, 8.28], ["Mo", 1.114, 7.389, 8.539], ["Mo", 3.342, 5.839, 8.778], ["Mo", 1.114, 4.278, 9.034], ["Mo", 3.342, 2.719, 9.279], ["Mo", 1.114, 1.152, 9.589], ["Mo", 1.114, 12.363, 9.915], ["Mo", -1.114, 10.859, 10.232], ["Mo", 1.114, 9.297, 10.52], ["Mo", -1.114, 7.779, 10.704], ["Mo", 1.114, 6.261, 11.048], ["Mo", 3.342, 4.693, 11.112], ["Mo", 1.114, 3.169, 11.538], ["Mo", 3.342, 1.601, 11.562], ["Mo", -1.114, 12.693, 12.158], ["Mo", 1.114, 11.181, 12.538], ["Mo", -1.114, 9.471, 12.68], ["Mo", -1.114, 6.438, 13.014], ["Mo", 3.342, 3.555, 13.411], ["Mo", 1.114, 8.416, 13.791], ["Mo", 3.342, 0.773, 13.813], ["Mo", 1.114, 5.596, 14.143], ["Mo", 1.114, 2.839, 14.58], ["Mo", 1.114, 0.134, 14.953], ["Mo", -1.114, 10.315, 15.067], ["Mo", -1.114, 7.62, 15.28], ["Mo", 3.342, 4.866, 15.649], ["Mo", 3.342, 2.131, 16.052], ["Mo", 1.114, 12.169, 16.277], ["Mo", 1.114, 9.515, 16.375], ["Mo", 1.114, 6.815, 16.651], ["Mo", 1.114, 4.102, 16.999], ["Mo", 1.114, 1.357, 17.358], ["Mo", -1.114, 11.403, 17.596], ["Mo", -1.114, 8.719, 17.8], ["Mo", 3.342, 6.03, 18.072], ["Mo", 3.342, 3.307, 18.401], ["Mo", 3.342, 0.56, 18.713], ["Mo", 1.114, 10.641, 18.945], ["Mo", 1.114, 7.964, 19.153], ["Mo", 1.114, 5.258, 19.453], ["Mo", 1.114, 2.533, 19.764], ["Mo", -1.114, 12.588, 20.046], ["Mo", -1.114, 9.868, 20.305], ["Mo", -1.114, 7.172, 20.56], ["Mo", 3.342, 4.469, 20.852], ["Mo", 3.342, 1.745, 21.145], ["Mo", 1.114, 11.815, 21.416], ["Mo", 1.114, 9.101, 21.672], ["Mo", 1.114, 6.406, 21.933], ["Mo", 1.114, 3.692, 22.221], ["Mo", 1.114, 0.97, 22.503], ["Mo", -1.114, 11.043, 22.775], ["Mo", -1.114, 8.326, 23.046], ["Mo", 3.342, 5.616, 23.323], ["Mo", 3.342, 2.902, 23.603], ["Mo", 3.342, 0.177, 23.874]], "upper_crystal": {"fills_the_heights_above_A": 24.003, "vectors_A": [[4.4559, 0.0, 0.0], [-2.2279, 12.7985, 0.0], [0.0, -2.7148, 0.2742]], "atoms_A": [["Mo", -1.114, 4.446, 20.849]]}}, "notes_on_the_results": {"doubts": ["In the transmission's longer slab r²SCAN leaves a force of 0.11 eV/Å on a relaxed atom."]}, "run_times": ["r²SCAN relaxation between two leads, in our DFT code (122 atoms): 19 s on one H200.", "r²SCAN transmission in our DFT code (180 atoms): 8,592 s on 32 vCPUs (Intel Xeon).", "PBEsol transmission in our DFT code (180 atoms): 1,696 s on 32 vCPUs (AMD EPYC).", "LAK transmission in our DFT code (180 atoms): 7,891 s on 32 vCPUs (Intel Xeon)."]}